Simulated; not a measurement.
{"material": "amorphous Ta₃₉La₂₆Zr₂₂Hf₁₃ oxide", "family": "amorphous high-κ oxides", "design": {"base": "Ta", "second": "Hf", "second_percent": 13, "third": "La", "third_percent": 26, "fourth": "Zr", "fourth_percent": 22, "nitrogen": 0}, "nominal_atomic_percent": {"Hf": 4.24, "La": 8.48, "O": 67.37, "Ta": 12.72, "Zr": 7.18}, "method": "One cell of this glass, which learned potentials quenched from the melt and DFT then relaxed. One cell's values scatter about the glass's. Springs kept the hot anions from pairing. So fast a quench leaves more disorder than a real glass has, and the composition may really crystallise or unmix. VASP then calculated the cells in r²SCAN+rVV10 at one k-point, without spin. A cell counts as relaxed if no force is over 0.15 eV/Å. A learned potential proposes how the ions follow a strain or a field, and directions in which it slides are pinned. That can leave one cell's modulus a fifth too high. The moduli are Voigt's averages, an upper bound. Neighbours are counted within 1.32 times the cation's usual distance to its three nearest anions, and their means are over the cations. The mean bond length averages each kind of bond's median. The formation energy is from the elements' crystals and molecules, whose runs had their own cutoff and k-meshes, with no correction. The electrons' responses are plain r²SCAN's. The spectrum is of independent electrons on a finer mesh, with the empty bands raised by HSE06's shift. Tauc's line is fitted where α is 30,000 to 200,000 per cm, and no gap is given where it ends well below the cells' lowest transitions. The index is at 633 nm, from ε∞ in a finite field, with that spectrum's dispersion.", "check_against_measurements": {"summary": "Against measurements on dense films and bulk glasses of oxides and oxynitrides, this method's mean error, and its root-mean-square error in a change, were: density 1% low and 5% (45 cases); Young's modulus 18% low and 21% (29 cases); index 1% high and 3% (34 cases); dielectric constant κ 3% low and 37% (76 cases); Tauc gap 13% low and 23% (31 cases, and 1 with no value). Over amorphous materials of all sorts, they were 1% high and 2% for 50 bond lengths, and 1% high and 13% for 53 coordination numbers. No formation energy or thermal conductivity was compared.", "properties": {"density": {"bar": "met", "least_change_taken_as_resolved": "12%"}, "Young's modulus": {"bar": "missed, with an error in a change of 21% (23% among films), against a bar of 11% and 64% for predicting no change", "least_change_taken_as_resolved": "26%"}, "refractive index": {"bar": "missed, with an error in a change of 4.1% among films, against a bar of 3.5% and 19% for predicting no change", "least_change_taken_as_resolved": "7%"}, "dielectric constant κ": {"bar": "missed, with an error in a change of 37% (45% among films), against a bar of 15% and 90% for predicting no change", "least_change_taken_as_resolved": "57%"}, "Tauc gap": {"bar": "missed, with an error in a change of 23%, against a bar of 9% and 39% for predicting no change", "least_change_taken_as_resolved": "26%"}, "mean bond length": {"bar": "missed, with an error in a change of 2.7% among films, against a bar of 2% and 22% for predicting no change", "least_change_taken_as_resolved": "4%"}, "mean coordination number": {"bar": "missed, with an error in a change of 13% (15% among films), against a bar of 10% and 69% for predicting no change", "least_change_taken_as_resolved": "17%"}}}, "atoms_in_the_cell": {"Hf": 4, "La": 9, "O": 68, "Ta": 13, "Zr": 7}, "density_g_per_cm3": 6.955, "youngs_modulus_gpa": 94.113, "mean_coordination": 6.424, "mean_bond_length_angstrom": 2.194, "formation_energy_ev_per_atom": -3.46, "static_dielectric_constant": 21.418, "refractive_index": 2.079, "tauc_gap_ev": 5.054, "bulk_modulus_gpa": 96.918, "shear_modulus_gpa": 35.165, "electronic_dielectric_constant": 4.174, "hse06_gap_between_levels_at_gamma_ev": 5.053, "failures": [], "structure_from_the_learned_potential": {"cubic_cell_side_angstrom": 11.324, "positions_angstrom": {"Hf": [[8.975, 1.613, 9.073], [6.238, 10.919, 9.384], [5.298, 9.104, 6.76], [10.61, 3.47, 3.753]], "La": [[0.006, 8.801, 4.116], [10.861, 3.812, 0.236], [2.736, 9.203, 9.24], [3.567, 10.168, 2.168], [8.14, 6.996, 0.48], [10.383, 10.234, 11.168], [2.521, 5.136, 3.353], [7.221, 3.142, 1.45], [10.726, 4.464, 6.923]], "O": [[1.687, 10.428, 3.653], [11.099, 1.494, 0.938], [8.784, 2.83, 10.954], [5.966, 9.337, 2.557], [10.571, 10.51, 2.298], [2.305, 0.226, 9.134], [4.626, 3.311, 1.775], [5.258, 6.083, 5.172], [9.513, 8.207, 9.554], [1.569, 7.474, 8.081], [8.786, 2.524, 3.276], [5.728, 5.091, 7.994], [5.291, 1.239, 9.005], [10.871, 0.797, 9.522], [9.73, 7.507, 2.831], [2.955, 5.456, 1.0], [10.431, 6.754, 7.613], [9.384, 2.94, 5.71], [8.892, 9.003, 7.022], [9.779, 5.665, 10.455], [0.782, 3.507, 5.113], [4.039, 2.624, 7.028], [11.096, 1.403, 3.663], [9.988, 3.382, 8.809], [7.979, 0.53, 1.822], [1.465, 10.649, 0.869], [3.758, 6.373, 10.06], [1.701, 2.763, 10.617], [5.565, 10.465, 11.233], [2.608, 1.337, 2.322], [5.365, 9.069, 9.002], [8.901, 0.539, 7.348], [7.058, 4.825, 11.205], [0.563, 4.122, 2.378], [8.183, 9.371, 0.707], [8.37, 5.389, 7.437], [9.542, 10.263, 4.792], [3.743, 10.374, 7.043], [4.341, 3.656, 9.666], [2.545, 5.04, 6.252], [7.525, 6.673, 9.468], [4.056, 0.112, 4.286], [4.295, 7.18, 2.586], [3.402, 3.084, 4.363], [4.146, 8.524, 5.1], [3.263, 8.588, 0.337], [5.804, 7.35, 11.264], [1.323, 2.845, 7.764], [4.108, 7.548, 7.558], [7.75, 0.709, 4.883], [1.978, 1.087, 5.91], [6.701, 9.344, 5.236], [6.132, 2.429, 3.761], [6.593, 10.637, 7.384], [7.525, 4.583, 4.535], [8.056, 0.064, 10.045], [1.631, 6.949, 4.406], [6.684, 7.404, 7.262], [0.666, 8.682, 10.364], [5.289, 0.578, 1.96], [7.759, 6.911, 5.092], [7.316, 2.829, 8.763], [6.488, 3.389, 6.417], [1.051, 5.318, 10.014], [7.068, 6.685, 2.624], [10.181, 5.314, 4.627], [1.571, 9.2, 5.959], [9.073, 4.823, 2.117]], "Ta": [[8.765, 6.097, 3.564], [6.71, 5.483, 6.192], [1.211, 1.637, 9.204], [0.862, 0.571, 2.123], [4.142, 7.043, 0.714], [8.679, 7.418, 8.0], [5.386, 2.994, 8.268], [7.626, 2.68, 5.027], [2.469, 3.135, 6.047], [4.427, 1.962, 2.99], [8.157, 10.559, 6.177], [6.782, 10.469, 1.325], [2.714, 10.807, 5.452]], "Zr": [[2.549, 7.342, 6.207], [5.505, 6.927, 9.067], [8.205, 4.553, 9.602], [5.956, 7.748, 4.005], [2.813, 4.59, 10.525], [0.075, 7.05, 9.432], [9.324, 0.436, 3.379]]}}, "structure_relaxed_by_dft": {"cubic_cell_side_angstrom": 11.299, "positions_angstrom": {"Hf": [[8.932, 1.588, 9.1], [6.142, 10.886, 9.384], [5.305, 9.074, 6.772], [10.593, 3.43, 3.767]], "La": [[0.036, 8.777, 4.123], [10.803, 3.793, 0.244], [2.701, 9.171, 9.167], [3.617, 10.196, 2.016], [8.116, 6.973, 0.481], [10.397, 10.187, 11.175], [2.475, 5.081, 3.375], [7.177, 3.137, 1.425], [10.719, 4.435, 6.911]], "O": [[1.744, 10.38, 3.601], [11.028, 1.495, 1.011], [8.734, 2.829, 10.927], [6.08, 9.44, 2.581], [10.581, 10.456, 2.327], [2.29, 0.212, 9.137], [4.564, 3.348, 1.748], [5.223, 6.111, 5.146], [9.499, 8.181, 9.545], [1.552, 7.374, 8.054], [8.774, 2.52, 3.273], [5.727, 5.076, 7.987], [5.243, 1.252, 9.009], [10.812, 0.767, 9.554], [9.737, 7.491, 2.832], [2.948, 5.517, 1.079], [10.415, 6.707, 7.603], [9.376, 2.932, 5.691], [8.902, 8.979, 7.003], [9.739, 5.64, 10.411], [0.791, 3.492, 5.099], [4.06, 2.572, 6.968], [11.09, 1.366, 3.7], [9.968, 3.339, 8.799], [8.041, 0.556, 1.775], [1.441, 10.634, 0.838], [3.755, 6.307, 10.076], [1.665, 2.725, 10.623], [5.47, 10.394, 11.229], [2.623, 1.327, 2.27], [5.317, 9.021, 8.998], [8.873, 0.542, 7.366], [6.971, 4.796, 11.122], [0.549, 4.1, 2.378], [8.208, 9.339, 0.682], [8.341, 5.38, 7.404], [9.535, 10.244, 4.797], [3.793, 10.401, 7.026], [4.256, 3.644, 9.589], [2.554, 4.999, 6.242], [7.507, 6.661, 9.442], [4.104, 0.141, 4.203], [4.296, 7.427, 2.548], [3.383, 3.051, 4.333], [4.145, 8.566, 5.106], [3.226, 8.607, 0.245], [5.791, 7.353, 11.238], [1.31, 2.796, 7.727], [4.091, 7.524, 7.552], [7.729, 0.712, 4.885], [2.022, 1.045, 5.841], [6.707, 9.343, 5.249], [6.122, 2.46, 3.735], [6.602, 10.583, 7.42], [7.516, 4.592, 4.531], [7.921, 0.1, 10.104], [1.606, 6.914, 4.411], [6.664, 7.385, 7.255], [0.668, 8.628, 10.338], [5.354, 0.665, 1.865], [7.743, 6.918, 5.081], [7.292, 2.816, 8.729], [6.459, 3.391, 6.392], [1.061, 5.291, 10.092], [7.035, 6.696, 2.623], [10.145, 5.279, 4.613], [1.629, 9.168, 5.966], [8.993, 4.837, 2.069]], "Ta": [[8.739, 6.088, 3.557], [6.675, 5.496, 6.164], [1.178, 1.613, 9.2], [0.876, 0.561, 2.146], [4.109, 7.078, 0.702], [8.668, 7.398, 7.982], [5.369, 2.994, 8.236], [7.608, 2.682, 5.008], [2.468, 3.063, 6.041], [4.425, 1.967, 2.967], [8.146, 10.537, 6.175], [6.821, 10.498, 1.251], [2.792, 10.733, 5.391]], "Zr": [[2.555, 7.25, 6.213], [5.479, 6.892, 9.077], [8.162, 4.544, 9.549], [5.942, 7.814, 3.973], [2.815, 4.53, 10.616], [0.07, 6.987, 9.434], [9.31, 0.426, 3.373]]}}, "run_times": ["melt and quench on the learned potential PET-MAD-S 1.6 (with VASP's single points, to correct its pressure), 6 runs (98 to 102 atoms): 7,442 to 8,157 s each on 4 vCPUs (AMD EPYC).", "r²SCAN+rVV10 relaxation in VASP, 6 runs (98 to 102 atoms): 381 to 1,993 s each on 16 vCPUs (AMD EPYC, Intel Xeon).", "r²SCAN response to a field in VASP, 4 runs (98 to 101 atoms): 2,473 to 5,495 s each on 16 vCPUs (AMD EPYC, Intel Xeon).", "r²SCAN+rVV10 force constants in VASP, 4 runs (98 to 101 atoms): 1,104 to 3,731 s each on 16 vCPUs (AMD EPYC).", "r²SCAN+rVV10 elastic constants in VASP, with no result: 1,996 s on 16 vCPUs (AMD EPYC).", "HSE06 levels in VASP, 4 runs (98 to 101 atoms): 458 to 564 s each on 16 vCPUs (AMD EPYC).", "r²SCAN optical spectrum in VASP, 4 runs (98 to 101 atoms): 993 to 1,176 s each on 16 vCPUs (AMD EPYC).", "r²SCAN response to a field in VASP (again, by damped steps, as the Born charges had missed their sum rule) (98 atoms): 3,459 s on 16 vCPUs (AMD EPYC).", "r²SCAN+rVV10 elastic constants in VASP, 5 runs (98 to 102 atoms): 1,514 to 2,356 s each on 16 vCPUs (AMD EPYC, Intel Xeon)."]}